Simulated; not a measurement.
{"formula": "Sc3RhGa2AlSn2", "space_group": "Amm2", "property": "electric field gradients and quadrupole couplings", "method": {"name": "r²SCAN", "program": "dft", "known_error": "In our tests on 74 crystals, 83 quadrupole couplings of various elements lay typically 10% from the measured ones, and within 25% four times in five, though small ones can be far off."}, "notes": ["The gradients are for atoms at rest. Vzz is the tensor's principal value of largest size. A coupling is the size of eQVzz/h, for the isotope's tabulated quadrupole moment Q (Stone, IAEA, INDC(NDS)-0833, 2021). A site's number counts its element's sites in the structure's order.", "Spin–orbit coupling is left out, which can move the gradients at and beside Sn. In our tests it moved some heavy elements' by next to nothing, and Bi's in Bi₂Se₃ by over half."], "caution": "Some of these results are doubtful; see the notes after them.", "structure": {"cell": {"a": 4.15, "b": 12.146, "c": 6.924}, "sites": [["Sc", "2a", 0, 0, 0], ["Sc", "4d", 0, 0.1956, 0.4155], ["Rh", "2a", 0, 0, 0.6054], ["Ga", "4e", 0.5, 0.1145, 0.721], ["Al", "2b", 0.5, 0, 0.3858], ["Sn", "4e", 0.5, 0.1657, 0.1099]], "relaxed_in": "r²SCAN", "starting_structure": "a calculated one from the Open Quantum Materials Database"}, "values": {"sites": {"Sc1": {"Vzz_1e21_V_per_m2": -1.14, "asymmetry": 0.79, "isotope": "45Sc", "quadrupole_coupling_size_MHz": 6.08, "highest_NQR_line_MHz": 1.22}, "Sc2": {"Vzz_1e21_V_per_m2": 1.04, "asymmetry": 0.92, "isotope": "45Sc", "quadrupole_coupling_size_MHz": 5.51, "highest_NQR_line_MHz": 1.07}, "Rh": {"Vzz_1e21_V_per_m2": -3.03, "asymmetry": 0.18}, "Ga": {"Vzz_1e21_V_per_m2": -8.42, "asymmetry": 0.25, "isotope": "69Ga", "quadrupole_coupling_size_MHz": 34.8, "highest_NQR_line_MHz": 17.6}, "Al": {"Vzz_1e21_V_per_m2": -3.08, "asymmetry": 0.11, "Vzz_axis": "along a", "isotope": "27Al", "quadrupole_coupling_size_MHz": 10.9, "highest_NQR_line_MHz": 3.26}, "Sn": {"Vzz_1e21_V_per_m2": -12.2, "asymmetry": 0.38}}}, "ground_state": {"method": "r²SCAN", "program": "dft", "energy_above_hull_meV_per_atom": 60, "magnetic_order": "none"}, "notes_on_the_results": {"notes": ["By Löwdin's projections, Al's p orbital along the axis of Vzz holds 0.96 electrons, and the two across it 0.69 each on average. These counts move charge from anions to cations, so they compare only between sites with like neighbours, and to about 0.03 electron. In our tests such counts followed large changes of a gradient, but not always those of about 10%.", "At Sc1, Sc2, Rh, Ga and Sn, a coarser mesh of k-points may change the gradient by up to a quarter, or by 0.04 × 10²¹ V/m² where it is small.", "Where the asymmetry is near 1, Vzz's sign and axis say little."]}, "run_times": {"this_property": ["r²SCAN single point with electric field gradients, 2 runs (9 atoms): 36 s (1,215 k-points) and 67 s (2,304 k-points) on 16 vCPUs (Intel Xeon).", "r²SCAN single point (9 atoms, 480 k-points): 1.7 min on 4 vCPUs (Intel Xeon).", "Together these used 34 vCPU-minutes."]}}